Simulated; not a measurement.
{"formula": "Ag2PbSnBr6", "space_group": "R-3", "property": "electric field gradients and quadrupole couplings", "method": {"name": "r²SCAN+rVV10", "program": "dft", "known_error": "In our tests on 74 crystals, 83 quadrupole couplings of various elements lay typically 10% from the measured ones, and within 25% four times in five, though small ones can be far off."}, "notes": ["The gradients are for atoms at rest. Vzz is the tensor's principal value of largest size. A coupling is the size of eQVzz/h, for the isotope's tabulated quadrupole moment Q (Stone, IAEA, INDC(NDS)-0833, 2021).", "Spin–orbit coupling is left out, which can move the gradients at and beside Pb and Sn. In our tests it moved some heavy elements' by next to nothing, and Bi's in Bi₂Se₃ by over half.", "We haven't compared a gradient at Pb with measurement, so the known error doesn't cover it.", "The remaining notes are on the crystal's structure and ground state.", "r²SCAN+rVV10 puts Cu's and Ag's filled d levels too high, so such a compound's gap is typically 1 to 2 eV too narrow, and can close.", "With spin–orbit coupling a gap in r²SCAN+rVV10 is usually too narrow, so it needn't be nearer the real one than the gap without."], "caution": "The crystal's structure or ground state is in some doubt; see the notes after the results.", "values": {"sites": {"Ag": {"Vzz_1e21_V_per_m2": 0.35, "asymmetry": 0.0}, "Pb": {"Vzz_1e21_V_per_m2": 2.9, "asymmetry": 0.0}, "Sn": {"Vzz_1e21_V_per_m2": -0.7, "asymmetry": 0.0}, "Br": {"Vzz_1e21_V_per_m2": 13.5, "asymmetry": 0.28, "Vzz_axis": "towards a neighbouring Sn", "isotope": "79Br", "quadrupole_coupling_size_MHz": 101, "highest_NQR_line_MHz": 51.2}}}, "structure": {"cell": {"a": 7.183, "c": 20.799}, "sites": [["Ag", "6c", 0, 0, 0.3315], ["Pb", "3a", 0, 0, 0], ["Sn", "3b", 0, 0, 0.5], ["Br", "18f", 0.0038, 0.3498, 0.9189]], "relaxed_in": "r²SCAN+rVV10", "starting_structure": "a calculated one from the Alexandria database"}, "ground_state": {"method": "r²SCAN+rVV10", "program": "dft", "energy_above_hull_meV_per_atom": 43, "magnetic_order": "none"}, "notes_on_the_results": {"notes": ["By Löwdin's projections, Br's p orbital along the axis of Vzz holds 1.70 electrons, and the two across it 1.86 each on average. These counts move charge from anions to cations, so they compare only between sites with like neighbours, and to about 0.03 electron. In our tests an imbalance of under 0.2 electron followed the gradient poorly.", "The remaining notes are on the crystal's structure and ground state.", "The crystal's relaxation moved far from the starting structure.", "The crystal's relaxation began in space group R3 with 10 atoms in the primitive cell, and ended within 0.03 Å of the higher symmetry of space group R-3."]}, "run_times": {"this_property": ["r²SCAN+rVV10 single point with electric field gradients (10 atoms, 162 k-points): 44 s on 4 vCPUs (Intel Xeon).", "r²SCAN+rVV10 single point (10 atoms, 162 k-points): 58 s on 4 vCPUs (Intel Xeon).", "Together these used 6.8 vCPU-minutes."]}}